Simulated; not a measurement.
{"formula": "HfCuIn2", "space_group": "P4/mmm", "property": "orbital make-up of the electronic states", "method": {"name": "r²SCAN, with Löwdin's projections of the states", "program": "our DFT code", "known_error": "In our tests on 61 crystals, our DFT code and VASP agreed within 0.05 eV on a centre and 1 point on a share nine times in ten, but another choice of orbitals often changes a share by 10 to 60% of itself, and typically moves a centre by 0.1 eV, or by 0.3 for an early metal's d and 0.7 for a metal's p."}, "notes": ["Our DFT code projects the states on free atoms' orbitals, made orthogonal by Löwdin's method, and our own script averages over energy, so counts and shares are approximate.", "A shell's centre is the mean energy of the middle 80% of its filled states, over all its element's atoms, and its marks are the means around their 10% and 90% points. Its count includes its share of the bonds, so a formally empty shell has one too.", "Energies are from the Fermi level, and states are counted down to −12 eV, or −17 for Hf 5d, In 5s and In 5p. A shell may have gaps between its marks, so its centre is a mean and needn't be a level. Weight in a distant band can pull a mark far out, and the centre too.", "Densities of states are of both spins, and are converged to about 5%, except beside narrow peaks and in dips. Those at the Fermi level are averaged over about 0.1 eV, so beside a steep edge they take in its tail.", "The rest of the states lies in shells that aren't named, such as most elements' outer s, or in no orbital, as between the atoms. Most metals' empty p shells aren't projected on, so their neighbours' counts and shares take in part of that weight.", "These states are calculated without spin–orbit coupling, which would split Hf 5d and In 5p."], "values": {"filled_shells": {"Hf 5d": {"electrons_per_atom": 3.3, "centre_eV": -2.08, "lower_mark_eV": -5.7, "upper_mark_eV": -0.4}, "Cu 3d": {"electrons_per_atom": 9.7, "centre_eV": -2.87, "lower_mark_eV": -3.5, "upper_mark_eV": -2.0}, "In 5s": {"electrons_per_atom": 1.0, "centre_eV": -6.2, "lower_mark_eV": -9.1, "upper_mark_eV": -2.2}, "In 5p": {"electrons_per_atom": 2.3, "centre_eV": -3.45, "lower_mark_eV": -7.5, "upper_mark_eV": -0.9}}, "states_at_the_fermi_level_per_eV_per_atom": 0.31, "mean_states_per_eV_per_atom_in_ranges_from_the_fermi_level": {"−1.5 to 0 eV": 0.57, "−0.3 to 0 eV": 0.33, "0 to 0.3 eV": 0.3, "0 to 1.5 eV": 0.29}, "shares_at_the_fermi_level_percent": {"Hf 5d": 60, "In 5p": 23, "Cu 3d": 8, "In 5s": 2, "the rest": 7}, "states_at_the_fermi_level_per_eV_per_atom_of_its_element": {"Hf 5d": 0.75, "Cu 3d": 0.099, "In 5s": 0.013, "In 5p": 0.14}}, "structure": {"cell": {"a": 4.267, "c": 4.184}, "sites": [["Hf", "1a", 0, 0, 0], ["Cu", "1c", 0.5, 0.5, 0], ["In", "2e", 0, 0.5, 0.5]], "relaxed_in": "r²SCAN", "starting_structure": "a calculated one from the Alexandria database"}, "ground_state": {"method": "r²SCAN", "program": "our DFT code", "energy_above_hull_meV_per_atom": 65, "magnetic_order": "none"}, "notes_on_the_results": {"notes": ["Within 1.5 eV of the Fermi level the density of states, per eV and atom and averaged over about 0.1 eV, is highest (0.79) at −1.25 eV. Within 1.5 eV of the Fermi level it is lowest (0.24) at +1.10 eV."]}, "run_times": {"this_property": ["Our DFT code, r²SCAN single point with density of states (4 atoms, 576 k-points, 3,600-point k-mesh for the density of states): 22 s on 4 vCPUs (AMD EPYC)."]}}